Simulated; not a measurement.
{"material": "Hf0.5Zr0.5O2 with Sr on 3.12% of the cation sites and compensating vacancies on 1.56% of the O sites, as a (001) film at -3% biaxial strain", "series": ["Hf0.5Zr0.5O2 with 1 Sr on cation sites and 1 anion vacancy, in a cell of 32 formula units, as a (001) film: the strain changes", "Fluorite oxides with 1 Sr on cation sites and 1 anion vacancy, in a cell of 32 formula units, as a (001) film at -3% strain: the host changes", "Hf0.5Zr0.5O2 with 1 X on cation sites and 1 anion vacancy, in a cell of 32 formula units, as a (001) film at -3% strain: the element X changes"], "method": "Plane-wave PAW DFT in our DFT code, with static nuclei, in a neutral periodic cell of 32 formula units, Zr16Hf15SrO63. Structures were searched with the learned potential PET-MAD, which also proposed the steps, and relaxed on r²SCAN+rVV10's forces at the k-point (¼, ¼, ¼). Values in r²SCAN, PBEsol and LDA are each relaxed again in that functional, on its own lattice, and HSE06's are single points on the r²SCAN+rVV10 structures. Energies, gaps and charges are taken on four k-points that include Γ, after a search for lower electronic states, which also tries spin in the main method, and in the others if the gap is narrow. A gap is between the last filled and the first empty level there, a defect's included. The smooth cutoff is centred at 570 eV, or 510 eV in HSE06. The film is a bulk cell with no surfaces, whose plane is held at this strain from the same composition's stress-free polar phase (positive is tensile). It can stretch and shear out of that plane. The polar phase's long axis is a, its polar and spacer layers alternate along b, and its polar axis is c. Space groups are those of the pure oxides. The starting state was tested for a plateau by relaxing its atoms further, towards 0.001 eV/Å, and then its cell if they moved, and any fall of over 0.5 meV per formula unit was kept. The reversed states and any minimum on a route weren't tested so. The cations are in one fixed quasi-random arrangement. Coordinations are Hoppe's effective ones, with their weighted bond lengths. The dopants' and vacancies' sites aren't searched again in the reversed state, so it can differ in energy. Uniform reversal is a climbing elastic band on which the rows of anions along c are held in step, as is the ions' net shift along a and b. The atoms are otherwise free. A barrier is its top over the starting state. That top wasn't tested for a second unstable direction, so a lower way may lie beside it. The polarisation is half the charge that a reversal moves along c, by Berry phases. Those phases, and the images' and the reversed state's energies, are at (¼, ¼, ¼). The steepest slope is the field along c at which the band's own path would run downhill throughout. Nothing is relaxed in a field, so it only estimates the intrinsic coercive field. Real films switch by nuclei and moving walls, at lower fields. The free path holds no atoms, and its barrier depends on the cell's size. It was searched with PET-MAD, on which its way between the saddles rests. The other methods have only the saddle that is highest in the main one.", "known_errors": ["The checks against measurements give mean differences, for r²SCAN+rVV10 unless another method is named. Our marks were set beforehand. A value's is in brackets, and changes between compositions or stresses have to be within 50% of their size, with 80% going the right way.", "The polarisation by the tetragonal route, against spontaneous ones inferred from Y-doped HfO2 films: 12% off on 3 values (mark 20%). This met our marks.", "That polarisation, against √3 times the remanent one of (111) HfO2 films with Ce, Y or Zr: 2.1 times as large on 5 values (mark 20%); the changes are 46% off; 2 of 2 go the right way. This missed our marks. A remanent value counts only the part of a film that is polar and switches.", "The steepest slope of a uniform reversal's energy against its polarisation, on the route where it's least, against the coercive fields along c of (111) HfO2 films with Ce, Y or Zr: 7.7 times as large on 5 values (mark 50%). This missed our marks. Films switch by nuclei and moving walls.", "Barriers have no measured values. Other dopants weren't checked, nor the effects of vacancies or strain.", "VASP's r²SCAN+rVV10 differs by 4% on 22 barriers (of 74 meV per formula unit on average).", "In undoped crystals, on 24 barriers (of 106 meV per formula unit on average), the differences from the RPA are 5% for r²SCAN+rVV10, 7% for r²SCAN, 5% for PBEsol, 9% for LDA and 12% for HSE06.", "The free path is searched twice, the second time harder, and the lower sound one is kept. ", "Our DFT code warns that the Berry phases' mesh is coarse, but 2×2×4 k-points changed 15 polarisations by 0.3% at most.", "Another quasi-random arrangement of the dopants changed 48 uniform barriers by 11% on average, and 37 meV per formula unit at most."], "doubts": ["Some of these results are doubtful; see the notes after them."], "starting_state": {"r²SCAN+rVV10": {"a_b_c_A": [5.104, 4.895, 5.194], "angles_deg": [89.9, 90.2, 90.0], "volume_per_cation_site_A3": 32.44, "by_element": {"Sr": {"coordination": 6.2, "bond_A": 2.421, "bader_charge_e": 1.58}, "Hf": {"coordination": 6.7, "bond_A": 2.105, "bader_charge_e": 2.72}, "Zr": {"coordination": 6.6, "bond_A": 2.12, "bader_charge_e": 2.68}, "O": {"coordination": 3.4, "bond_A": 2.112, "bader_charge_e": -1.35}}, "mean_anion_shifts_from_fluorite_A": {"tetragonal_along_a": 0.333, "polar_along_c": 0.304, "antipolar_along_c": 0.306}, "mean_stress_in_the_plane_GPa": -14.7}, "gap_eV": {"r²SCAN+rVV10": 4.21, "HSE06": 5.33}}, "uniform_reversal": {"by the tetragonal structure": {"motion": "The threefold oxygens go back through their fluorite sites, and the same layers end polar.", "barrier_meV_per_formula_unit": {"r²SCAN+rVV10": 59.3, "r²SCAN": 59.0, "PBEsol": 53.0, "HSE06": 52.2}, "polarisation_uC_per_cm2": {"r²SCAN+rVV10": 56.1, "r²SCAN": 55.0, "PBEsol": 56.3}, "steepest_slope_as_a_field_there_and_back_MV_per_cm": {"r²SCAN+rVV10": [11.6, 6.3], "r²SCAN": [11.6, 6.6], "PBEsol": [11.0, 6.0]}, "reversed_state's_energy_meV_per_formula_unit": {"r²SCAN+rVV10": 39.7, "r²SCAN": 37.8, "PBEsol": 34.6}, "r²SCAN+rVV10": {"tetragonal_minimum": "yes", "anions'_mean_travel_against_the_cations_A": 0.556, "effective_charge_of_an_anion_over_that_travel_e": -2.07, "images": {"charge_switched_uC_per_cm2": [0.0, 7.1, 14.5, 22.9, 32.6, 43.7, 55.9, 68.4, 79.5, 89.1, 97.9, 105.3, 112.1], "energy_meV_per_formula_unit": [0.0, 7.5, 24.3, 40.8, 47.1, 40.1, 31.4, 40.1, 53.7, 59.0, 53.9, 44.6, 39.7], "largest_force_left_eV_per_A": 0.03}}, "top": {"r²SCAN+rVV10": {"a_b_c_A": [5.104, 4.895, 5.188], "angles_deg": [91.1, 90.3, 90.0], "volume_per_cation_site_A3": 32.39, "by_element": {"Sr": {"coordination": 6.8, "bond_A": 2.381, "bader_charge_e": 1.58}, "Hf": {"coordination": 6.5, "bond_A": 2.104, "bader_charge_e": 2.72}, "Zr": {"coordination": 6.7, "bond_A": 2.126, "bader_charge_e": 2.69}, "O": {"coordination": 3.4, "bond_A": 2.119, "bader_charge_e": -1.36}}, "mean_anion_shifts_from_fluorite_A": {"tetragonal_along_a": 0.261, "polar_along_c": -0.13, "antipolar_along_c": -0.104}, "mean_stress_in_the_plane_GPa": -15.7}, "gap_eV": {"r²SCAN+rVV10": 4.24, "HSE06": 5.37}}}, "with the layers changing roles": {"motion": "The spacer layers turn polar as the polar ones turn into spacers. Halfway is the Pbcn structure, or the tetragonal one where the antipolar shift vanishes.", "barrier_meV_per_formula_unit": {"r²SCAN+rVV10": 70.4, "r²SCAN": 69.0, "PBEsol": 63.6, "LDA": 59.1, "HSE06": 62.9}, "polarisation_uC_per_cm2": {"r²SCAN+rVV10": 58.3, "r²SCAN": 56.9, "PBEsol": 58.4, "LDA": 59.2}, "steepest_slope_as_a_field_there_and_back_MV_per_cm": {"r²SCAN+rVV10": [12.7, 10.7], "r²SCAN": [12.5, 10.3], "PBEsol": [11.4, 9.8], "LDA": [10.5, 8.9]}, "reversed_state's_energy_meV_per_formula_unit": {"r²SCAN+rVV10": 31.5, "r²SCAN": 29.8, "PBEsol": 29.2, "LDA": 30.8}, "antipolar_shift_near_halfway_A": {"r²SCAN+rVV10": 0.02, "r²SCAN": 0.03, "PBEsol": 0.02, "LDA": 0.02}, "r²SCAN+rVV10": {"anions'_mean_travel_against_the_cations_A": 0.579, "effective_charge_of_an_anion_over_that_travel_e": -2.07, "images": {"charge_switched_uC_per_cm2": [0.0, 9.7, 19.4, 28.3, 37.7, 45.0, 51.4, 63.9, 76.4, 89.0, 98.0, 107.4, 116.6], "energy_meV_per_formula_unit": [0.0, 13.4, 37.5, 51.6, 54.0, 49.8, 44.7, 43.6, 59.4, 70.2, 62.6, 43.3, 31.5], "largest_force_left_eV_per_A": 0.03}}, "top": {"r²SCAN+rVV10": {"a_b_c_A": [5.104, 4.895, 5.192], "angles_deg": [90.3, 89.7, 90.0], "volume_per_cation_site_A3": 32.43, "by_element": {"Sr": {"coordination": 6.8, "bond_A": 2.391, "bader_charge_e": 1.58}, "Hf": {"coordination": 6.6, "bond_A": 2.103, "bader_charge_e": 2.72}, "Zr": {"coordination": 6.5, "bond_A": 2.12, "bader_charge_e": 2.69}, "O": {"coordination": 3.3, "bond_A": 2.115, "bader_charge_e": -1.36}}, "mean_anion_shifts_from_fluorite_A": {"tetragonal_along_a": 0.265, "polar_along_c": -0.127, "antipolar_along_c": 0.121}, "mean_stress_in_the_plane_GPa": -16.0}, "gap_eV": {"r²SCAN+rVV10": 4.23, "HSE06": 5.36}}}, "across the cation planes": {"motion": "The threefold oxygens go on through a plane of cations, by the Pbcm structure. That moves charge the opposite way to the other two routes.", "barrier_meV_per_formula_unit": {"r²SCAN+rVV10": 111.4, "r²SCAN": 119.1, "PBEsol": 112.3, "LDA": 114.7, "HSE06": 130.9}, "polarisation_uC_per_cm2": {"r²SCAN+rVV10": 62.9, "r²SCAN": 63.8, "PBEsol": 63.4, "LDA": 64.6}, "steepest_slope_as_a_field_there_and_back_MV_per_cm": {"r²SCAN+rVV10": [17.0, 20.0], "r²SCAN": [17.6, 19.6], "PBEsol": [17.4, 20.0], "LDA": [18.2, 21.2]}, "reversed_state's_energy_meV_per_formula_unit": {"r²SCAN+rVV10": 0.7, "r²SCAN": 0.7, "PBEsol": 0.6, "LDA": 0.5}, "r²SCAN+rVV10": {"anions'_mean_travel_against_the_cations_A": 0.667, "effective_charge_of_an_anion_over_that_travel_e": -1.94, "images": {"charge_switched_uC_per_cm2": [0.0, 7.8, 25.0, 42.9, 63.9, 80.1, 88.7, 98.9, 108.9, 118.1, 125.8], "energy_meV_per_formula_unit": [0.0, 8.6, 62.5, 96.1, 78.4, 111.6, 103.8, 75.2, 35.3, 9.1, 0.7], "largest_force_left_eV_per_A": 0.08}}, "top": {"r²SCAN+rVV10": {"a_b_c_A": [5.104, 4.895, 5.191], "angles_deg": [89.8, 89.9, 90.0], "volume_per_cation_site_A3": 32.42, "by_element": {"Sr": {"coordination": 6.3, "bond_A": 2.438, "bader_charge_e": 1.58}, "Hf": {"coordination": 6.2, "bond_A": 2.093, "bader_charge_e": 2.7}, "Zr": {"coordination": 6.1, "bond_A": 2.11, "bader_charge_e": 2.67}, "O": {"coordination": 3.1, "bond_A": 2.095, "bader_charge_e": -1.35}}, "mean_anion_shifts_from_fluorite_A": {"tetragonal_along_a": 0.38, "polar_along_c": 0.726, "antipolar_along_c": 0.717}, "mean_stress_in_the_plane_GPa": -9.9}, "gap_eV": {"r²SCAN+rVV10": 3.95, "HSE06": 5.05}}}}, "easiest_uniform_route": {"r²SCAN+rVV10": "by the tetragonal structure", "r²SCAN": "by the tetragonal structure", "PBEsol": "by the tetragonal structure", "HSE06": "by the tetragonal structure"}, "lowest_free_path_found": {"search": "PET-MAD relaxed 14 paths, towards 3 reversed states. The one that was kept, by its r²SCAN+rVV10 top, began as the route across the cation planes, taken by single rows of oxygen. It has 6 high summits in PET-MAD, of which r²SCAN+rVV10 refined 1.", "barrier_meV_per_formula_unit": {"r²SCAN+rVV10": 25.1, "r²SCAN": 25.3, "PBEsol": 23.9, "LDA": 26.4, "HSE06": 27.0}, "PET-MAD": {"deepest_well_on_the_way_under_both_polar_states_meV_per_formula_unit": 37}, "r²SCAN+rVV10": {"barrier_eV_per_cell": 0.8, "barrier_over_the_lowest_uniform_one": 0.42, "rows_of_oxygen_at_the_top": {"under a fifth of the way": 7, "on their way": 1, "over four fifths of the way": 0}}, "top": {"r²SCAN+rVV10": {"a_b_c_A": [5.104, 4.895, 5.21], "angles_deg": [88.8, 90.0, 90.0], "volume_per_cation_site_A3": 32.53, "by_element": {"Sr": {"coordination": 6.2, "bond_A": 2.424, "bader_charge_e": 1.58}, "Hf": {"coordination": 6.5, "bond_A": 2.102, "bader_charge_e": 2.71}, "Zr": {"coordination": 6.5, "bond_A": 2.117, "bader_charge_e": 2.67}, "O": {"coordination": 3.3, "bond_A": 2.108, "bader_charge_e": -1.35}}, "mean_anion_shifts_from_fluorite_A": {"tetragonal_along_a": 0.336, "polar_along_c": 0.372, "antipolar_along_c": 0.381}, "mean_stress_in_the_plane_GPa": -13.6}, "gap_eV": {"r²SCAN+rVV10": 4.25, "HSE06": 5.37}}}, "changes": {"from": "Hf0.5Zr0.5O2 with Sr on 3.12% of the cation sites and compensating vacancies on 1.56% of the O sites, as a (001) film at 0% biaxial strain", "the barrier to uniform reversal by the tetragonal structure, in meV per formula unit": {"r²SCAN+rVV10": 0.7, "r²SCAN": 1.5, "PBEsol": -2.0, "HSE06": -2.2, "methods_agree_on_the_sign": "too close to tell among these, but there is no value in LDA"}, "the barrier to uniform reversal with the layers changing roles, in meV per formula unit": {"r²SCAN+rVV10": 11.1, "PBEsol": 7.6, "LDA": 3.0, "HSE06": 8.4, "methods_agree_on_the_sign": "yes among these, but there is no value in r²SCAN", "note": "The other case's record lists a doubt on this."}, "the barrier to uniform reversal across the cation planes, in meV per formula unit": {"r²SCAN+rVV10": -36.6, "r²SCAN": -40.7, "PBEsol": -37.5, "LDA": -32.4, "HSE06": -45.5, "methods_agree_on_the_sign": "yes"}, "the barrier on the lowest free path found, in meV per formula unit": {"r²SCAN+rVV10": -10.8, "r²SCAN": -10.2, "PBEsol": -8.1, "LDA": -8.7, "HSE06": -10.1, "methods_agree_on_the_sign": "yes"}, "the polarisation that reverses by the tetragonal structure, in μC/cm²": {"r²SCAN+rVV10": 7.6, "r²SCAN": 8.2, "PBEsol": 7.1, "methods_agree_on_the_sign": "yes among these, but there is no value in LDA"}, "the polarisation that reverses across the cation planes, in μC/cm²": {"r²SCAN+rVV10": -2.2, "r²SCAN": -2.6, "PBEsol": -1.7, "LDA": -0.4, "methods_agree_on_the_sign": "yes"}}, "r²SCAN+rVV10_structure_at_the_top_by_the_tetragonal_structure": {"cell_A": [[10.208, 0.0, 0.0], [0.0, 9.789, 0.0], [-0.063, -0.2, 10.374]], "fractional_positions": {"Sr": "0.9892 0.9931 0.0176", "Hf": "0.9998 0.0059 0.5282; 0.0099 0.2482 0.7745; 0.9936 0.4985 0.5203; 0.0044 0.7512 0.2833; 0.2417 0.2483 0.5271; 0.2427 0.7495 0.5296; 0.5056 0.2460 0.2795; 0.5108 0.2531 0.7784; 0.4884 0.5105 0.0341; 0.4930 0.5095 0.5296; 0.5112 0.7452 0.2853; 0.7452 0.0164 0.7648; 0.7370 0.2403 0.0285; 0.7425 0.2494 0.5233; 0.7373 0.7425 0.0407", "Zr": "0.0082 0.2401 0.2728; 0.9906 0.5085 0.0285; 0.0193 0.7360 0.7662; 0.2502 0.9992 0.2717; 0.2601 0.0094 0.7782; 0.2372 0.2462 0.0273; 0.2564 0.5079 0.2801; 0.2658 0.5086 0.7828; 0.2365 0.7455 0.0334; 0.4904 0.0098 0.0302; 0.4893 0.0068 0.5246; 0.5193 0.7499 0.7815; 0.7547 0.0062 0.2790; 0.7578 0.5018 0.2776; 0.7612 0.5072 0.7768; 0.7523 0.7543 0.5315", "O": "0.1418 0.1216 0.1515; 0.1063 0.1163 0.3974; 0.1446 0.1134 0.6412; 0.1172 0.1228 0.8829; 0.0788 0.3575 0.1231; 0.1616 0.3639 0.3799; 0.0846 0.3550 0.6223; 0.1685 0.3623 0.8731; 0.1362 0.6114 0.1503; 0.1078 0.6199 0.4016; 0.1457 0.6145 0.6504; 0.1162 0.6142 0.9004; 0.1080 0.8591 0.1582; 0.1547 0.8691 0.3950; 0.0976 0.8613 0.6321; 0.1520 0.8627 0.8801; 0.3871 0.1434 0.1518; 0.3575 0.1392 0.4008; 0.3913 0.1429 0.6517; 0.3628 0.1437 0.9018; 0.3309 0.4035 0.1201; 0.4147 0.3985 0.3740; 0.3366 0.4002 0.6221; 0.4217 0.4029 0.8747; 0.3872 0.6461 0.1538; 0.3599 0.6413 0.4016; 0.3986 0.6444 0.6518; 0.3659 0.6463 0.9034; 0.3383 0.9023 0.1135; 0.4069 0.8942 0.3714; 0.3449 0.8956 0.6233; 0.4206 0.9005 0.8690; 0.6348 0.1107 0.1483; 0.6063 0.1169 0.3969; 0.6382 0.1279 0.6434; 0.6055 0.1174 0.8952; 0.5804 0.3547 0.1246; 0.6620 0.3579 0.3769; 0.5895 0.3707 0.6321; 0.6727 0.3575 0.8738; 0.6343 0.6114 0.1557; 0.6110 0.6156 0.4037; 0.6483 0.6264 0.6518; 0.6156 0.6169 0.9059; 0.5857 0.8574 0.1333; 0.6541 0.8648 0.3918; 0.6032 0.8789 0.6433; 0.6907 0.8696 0.8913; 0.8721 0.1457 0.1593; 0.8599 0.1301 0.4055; 0.8894 0.1335 0.6466; 0.8551 0.1390 0.8880; 0.8271 0.4025 0.1085; 0.9105 0.3886 0.3705; 0.8370 0.3940 0.6202; 0.9222 0.4094 0.8625; 0.8892 0.6333 0.1586; 0.8568 0.6300 0.4059; 0.8983 0.6279 0.6480; 0.8703 0.6672 0.9036; 0.8408 0.8757 0.1506; 0.9004 0.8803 0.4003; 0.8591 0.8794 0.6643"}}, "notes_on_the_results": {"doubts": ["In LDA, the reversed state of the route by the tetragonal structure distorted past our own limits for counting it as that phase, or changed its variant. It ended 0.28 Å rms from the pure polar phase, with 6 atoms over 0.7 Å from its sites, and 36% of the way to the tetragonal phase.", "In PET-MAD the free path passes through a structure 37 meV per formula unit below both polar states. The barrier that is given counts from the start, and the climb out of that structure is larger."]}, "run_times": ["tighter r²SCAN+rVV10 relaxations of the phases in our DFT code, 6 runs (95 atoms): 57 to 91 s each on 8 vCPUs (AMD EPYC 9755, Intel Xeon).", "one route's r²SCAN+rVV10 relaxations and elastic bands in our DFT code, with starts and steps from PET-MAD, 3 runs (95 atoms): 980 to 1,058 s each on 8 vCPUs (AMD EPYC 9755).", "a search for paths with PET-MAD, and its r²SCAN+rVV10 saddles in our DFT code, 2 runs (95 atoms): 948 to 2,102 s each on 16 vCPUs (AMD EPYC 9755).", "r²SCAN+rVV10 single points in our DFT code, with a search for lower electronic states and Bader charges (95 atoms): 1,678 s on 8 vCPUs (AMD EPYC 9755).", "the phases, bands and saddle relaxed again in r²SCAN, in our DFT code, with steps from PET-MAD (95 atoms): 1,920 s on 8 vCPUs (AMD EPYC 9755).", "tighter r²SCAN relaxations of the phases in our DFT code (95 atoms): 565 s on 8 vCPUs (AMD EPYC 9755).", "r²SCAN single points in our DFT code, with a search for lower electronic states (95 atoms): 856 s on 8 vCPUs (AMD EPYC 9755).", "the phases, bands and saddle relaxed again in PBEsol, in our DFT code, with steps from PET-MAD (95 atoms): 1,411 s on 8 vCPUs (AMD EPYC 9755).", "tighter PBEsol relaxations of the phases in our DFT code (95 atoms): 199 s on 8 vCPUs (AMD EPYC 9755).", "PBEsol single points in our DFT code, with a search for lower electronic states (95 atoms): 243 s on 8 vCPUs (AMD EPYC 9755).", "the phases, bands and saddle relaxed again in LDA, in our DFT code, with steps from PET-MAD (95 atoms): 1,336 s on 8 vCPUs (AMD EPYC 9755).", "tighter LDA relaxations of the phases in our DFT code (95 atoms): 185 s on 8 vCPUs (AMD EPYC 9755).", "LDA single points in our DFT code, with a search for lower electronic states (95 atoms): 151 s on 8 vCPUs (AMD EPYC 9755).", "HSE06 single points in our DFT code, with a search for lower electronic states (95 atoms): 72 s on one H100.", "r²SCAN+rVV10 single points in our DFT code, with a search for lower electronic states and Berry phases (95 atoms): 2,352 s on 8 vCPUs (AMD EPYC 9755).", "r²SCAN single points in our DFT code, with a search for lower electronic states and Berry phases (95 atoms): 2,099 s on 8 vCPUs (AMD EPYC 9755).", "PBEsol single points in our DFT code, with a search for lower electronic states and Berry phases (95 atoms): 640 s on 8 vCPUs (AMD EPYC 9755).", "LDA single points in our DFT code, with a search for lower electronic states and Berry phases (95 atoms): 393 s on 8 vCPUs (AMD EPYC 9755)."]}